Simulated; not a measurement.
{"series": "Core levels of the products of the adsorption of the compounds MMe3 on bare NiAl(110)", "what_changes": "the central atom M", "about": "These values are gathered from the members' own records, and the series may have further members that aren't given here. A pair of members is compared in the methods that have both. The methods disagree on it if two put it in opposite orders, each by more than any stated margin, and it's otherwise too close to tell if one is within that margin. Signs are counted likewise. A percentage is null where the mean size is within the margin. Agreement between methods doesn't show that they're right.", "quantities": [{"quantity": "shift of the named atom's line from the free molecule's, in eV", "methods_and_checks": ["Plane-wave PAW DFT in VASP 6.6.1, as the difference of total energies with and without a core hole, corrected on a surface for the hole's periodic images. Each functional takes the same structure, which r²SCAN+rVV10 in our DFT code relaxed, mostly from a learned potential's proposal. Each element's binding energies are tied to one measured line, so the functionals' agreement on their size shows little, and it's their changes between members that test them. The runs have a frozen core, and on our test molecules r²SCAN's 2p shifts of Al, Si, P and S were on average 6 to 7% larger than all-electron PySCF's, by up to 0.6 eV, and some metals' were off by as large a share or more. A small shift whose initial- and final-state parts nearly cancel can be off by a larger one. A member with unlike atoms of an element gives the sort that its note names. Unless the quantity names an element, that atom can be of another element from one member to the next, as the one that binds comes first. Outside metals each face has its own zero, its vacuum level, so a change of binding energy between faces includes that of their potentials, and spectra wouldn't show it as it stands. Members can differ in their site and coverage, and their own records have the known errors."], "members": [{"member": "GaMe3", "note": "2p3/2 of Ga in C2H6Ga, bonded to 2 C, and to 2 Ni of the surface; counted from free GaMe3's Ga bonded to 3 C; its sort is unchecked against measurements", "r²SCAN": -2.19, "RPBE": -2.24, "PBEsol": -2.12}, {"member": "InMe3", "note": "3d5/2 of In in C2H6In, bonded to 2 C, and to 2 Ni and 2 Al of the surface; counted from free InMe3's In bonded to 3 C; its sort is unchecked against measurements", "r²SCAN": -2.03, "RPBE": -2.1, "PBEsol": -2.0}], "agreement": {"margin": 0.1, "all methods": {"on_each_member's_sign": {"agree": 2, "disagree": 0}, "on_each_pair's_order": {"agree": 1, "disagree": 0}}, "RPBE against r²SCAN": {"on_each_member's_sign": {"agree": 2, "disagree": 0}, "on_each_pair's_order": {"agree": 1, "disagree": 0}, "mean_difference": -0.06, "mean_absolute_difference_as_percent_of_the_mean_size": 2.8, "mean_absolute_difference_in_changes_between_members_as_percent_of_their_mean_size": 12.5}, "PBEsol against r²SCAN": {"on_each_member's_sign": {"agree": 2, "disagree": 0}, "on_each_pair's_order": {"agree": 1, "disagree": 0}, "mean_difference": 0.05, "mean_absolute_difference_as_percent_of_the_mean_size": 2.4, "mean_absolute_difference_in_changes_between_members_as_percent_of_their_mean_size": 25.0}}}, {"quantity": "C 1s binding energy from the Fermi level, in eV", "methods_and_checks": ["Plane-wave PAW DFT in VASP 6.6.1, as the difference of total energies with and without a core hole, corrected on a surface for the hole's periodic images. Each functional takes the same structure, which r²SCAN+rVV10 in our DFT code relaxed, mostly from a learned potential's proposal. Each element's binding energies are tied to one measured line, so the functionals' agreement on their size shows little, and it's their changes between members that test them. The runs have a frozen core, and on our test molecules r²SCAN's 2p shifts of Al, Si, P and S were on average 6 to 7% larger than all-electron PySCF's, by up to 0.6 eV, and some metals' were off by as large a share or more. A small shift whose initial- and final-state parts nearly cancel can be off by a larger one. A member with unlike atoms of an element gives the sort that its note names. Unless the quantity names an element, that atom can be of another element from one member to the next, as the one that binds comes first. Outside metals each face has its own zero, its vacuum level, so a change of binding energy between faces includes that of their potentials, and spectra wouldn't show it as it stands. Members can differ in their site and coverage, and their own records have the known errors."], "members": [{"member": "GaMe3", "note": "1s of C in CH3, bonded to 3 H, and to Al and 2 Ni of the surface; its sort is unchecked against measurements", "r²SCAN": 284.05, "RPBE": 284.11, "PBEsol": 284.18}, {"member": "InMe3", "note": "1s of C in CH3, bonded to 3 H, and to Al and 2 Ni of the surface; its sort is unchecked against measurements", "r²SCAN": 284.03, "RPBE": 284.09, "PBEsol": 284.16}], "agreement": {"margin": 0.1, "all methods": {"on_each_member's_sign": {"agree": 2, "disagree": 0}, "on_each_pair's_order": {"agree": 0, "disagree": 0, "too_close_to_tell": 1}}, "RPBE against r²SCAN": {"on_each_member's_sign": {"agree": 2, "disagree": 0}, "on_each_pair's_order": {"agree": 0, "disagree": 0, "too_close_to_tell": 1}, "mean_difference": 0.06, "mean_absolute_difference_as_percent_of_the_mean_size": 0.0, "mean_absolute_difference_in_changes_between_members_as_percent_of_their_mean_size": null}, "PBEsol against r²SCAN": {"on_each_member's_sign": {"agree": 2, "disagree": 0}, "on_each_pair's_order": {"agree": 0, "disagree": 0, "too_close_to_tell": 1}, "mean_difference": 0.13, "mean_absolute_difference_as_percent_of_the_mean_size": 0.0, "mean_absolute_difference_in_changes_between_members_as_percent_of_their_mean_size": null}}}, {"quantity": "shift from the substrate's own line, of a surface atom that the species has changed, in eV", "methods_and_checks": ["Plane-wave PAW DFT in VASP 6.6.1, as the difference of total energies with and without a core hole, corrected on a surface for the hole's periodic images. Each functional takes the same structure, which r²SCAN+rVV10 in our DFT code relaxed, mostly from a learned potential's proposal. Each element's binding energies are tied to one measured line, so the functionals' agreement on their size shows little, and it's their changes between members that test them. The runs have a frozen core, and on our test molecules r²SCAN's 2p shifts of Al, Si, P and S were on average 6 to 7% larger than all-electron PySCF's, by up to 0.6 eV, and some metals' were off by as large a share or more. A small shift whose initial- and final-state parts nearly cancel can be off by a larger one. A member with unlike atoms of an element gives the sort that its note names. Unless the quantity names an element, that atom can be of another element from one member to the next, as the one that binds comes first. Outside metals each face has its own zero, its vacuum level, so a change of binding energy between faces includes that of their potentials, and spectra wouldn't show it as it stands. Members can differ in their site and coverage, and their own records have the known errors."], "members": [{"member": "GaMe3", "note": "2p3/2 of surface Ni bonded to 6 Al and 4 Ni, and to C of the species; its sort is unchecked against measurements", "r²SCAN": -0.28, "RPBE": -0.28, "PBEsol": -0.27}, {"member": "InMe3", "note": "2p3/2 of surface Ni bonded to 6 Al and 4 Ni, and to C of the species; its sort is unchecked against measurements", "r²SCAN": -0.27, "RPBE": -0.27, "PBEsol": -0.26}], "agreement": {"margin": 0.1, "all methods": {"on_each_member's_sign": {"agree": 2, "disagree": 0}, "on_each_pair's_order": {"agree": 0, "disagree": 0, "too_close_to_tell": 1}}, "RPBE against r²SCAN": {"on_each_member's_sign": {"agree": 2, "disagree": 0}, "on_each_pair's_order": {"agree": 0, "disagree": 0, "too_close_to_tell": 1}, "mean_difference": 0.0, "mean_absolute_difference_as_percent_of_the_mean_size": 0.0, "mean_absolute_difference_in_changes_between_members_as_percent_of_their_mean_size": null}, "PBEsol against r²SCAN": {"on_each_member's_sign": {"agree": 2, "disagree": 0}, "on_each_pair's_order": {"agree": 0, "disagree": 0, "too_close_to_tell": 1}, "mean_difference": 0.01, "mean_absolute_difference_as_percent_of_the_mean_size": 3.6, "mean_absolute_difference_in_changes_between_members_as_percent_of_their_mean_size": null}}}]}